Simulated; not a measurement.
{"material": "Ir(001) on IrO₂(100) (rutile structure)", "family": "metal films on metallic oxides", "design": {"metal": "Ir(001)", "substrate": "IrO2(100)"}, "interface": "Ir(001) on IrO₂(100) (rutile structure)", "metal_structure": "fcc", "model": "A clean film on a clean face, at 0 K. It is strained to a common cell with at least six of its atoms to a layer, and never to a smaller one or a multiple of that, even where the two lattices match, so it usually meets the face at many different sites. The work of adhesion is the work to part them, or twice the metal's surface energy if that is less. The contact angle follows from it by the Young–Dupré equation.", "method": "r²SCAN+rVV10 with PAW at 450 eV, in the DFT code. The learned potential PET-MAD searched for the face's reconstruction and the film's placing, and DFT relaxed the lowest that it found, with the ceramic's lower half held and the film's outer layers rigid. There is no dipole correction. Each material's crystal and surface energy, and an insulator's band edges, were calculated once beforehand, and aren't among this design's timed runs.", "check_against_measurements": {"summary": "No measurement of wetting was found for these crystals, so the values are unchecked. On insulating oxides and halides, the same method's changes were 0.73 J/m² off, against 0.84 for predicting none.", "properties": {}}, "known_limit": "There is no Hubbard U, and no spin unless the metal is a magnet, so the oxide's metal ions at the cut face may be poorly described.", "work_of_adhesion_J_per_m2": 3.55, "work_to_part_J_per_m2": 3.55, "work_to_part_before_sides_relax_J_per_m2": 4.26, "work_to_part_by_PET_MAD_J_per_m2": 2.6, "given_back_as_sides_relax_J_per_m2": {"film": 0.1, "ceramic": 0.61}, "contact_angle_degrees": 90, "metal_surface_energy_J_per_m2": 3.55, "ceramic_surface_energy_mean_of_both_faces_J_per_m2": 2.69, "first_layer_above_highest_ceramic_atom_angstrom": 1.59, "first_layer_to_nearest_ceramic_atom": {"Ir–O": {"least_angstrom": 1.95, "mean_angstrom": 2.37, "film_atoms": 6, "film_atoms_near_the_least": 4, "near_means_within_angstrom": 0.35}, "Ir–Ir": {"least_angstrom": 2.53, "mean_angstrom": 2.87, "film_atoms": 6, "film_atoms_near_the_least": 3, "near_means_within_angstrom": 0.35}}, "in_the_top_angstrom_of_a_cell_of_the_bare_face": "1 O and 1 Ir", "area_angstrom2": 42.4, "film_principal_strains": [0.0099, -0.0483], "angle_as_laid_between_film_shortest_in_plane_bond_and_face_shortest_repeat_degrees": 35.3, "k_mesh": [5, 3, 1], "crystals": ["IrO₂ is indexed in P42/mnm, with a = 4.473 Å, c = 3.159 Å, as DFT relaxed it. It started from the Crystallography Open Database's entry 2101854, which PET-MAD relaxed first."], "structure_relaxed_by_PET_MAD": {"cell_angstrom": [[-4.473, 3.159, 0.0], [-4.473, -6.318, 0.0], [0.0, 0.0, 26.936]], "elements": ["O", "O", "O", "Ir", "Ir", "Ir", "O", "O", "O", "O", "O", "O", "Ir", "Ir", "Ir", "O", "O", "O", "O", "O", "O", "Ir", "Ir", "Ir", "O", "O", "O", "O", "O", "O", "Ir", "Ir", "Ir", "O", "O", "O", "Ir", "Ir", "Ir", "Ir", "Ir", "Ir", "Ir", "Ir", "Ir", "Ir", "Ir", "Ir", "Ir", "Ir", "Ir", "Ir", "Ir", "Ir", "Ir", "Ir", "Ir", "Ir", "Ir", "Ir"], "positions_angstrom": [[-7.423, -3.162, 5.5], [-2.95, -0.003, 5.5], [-2.95, -3.162, 5.5], [-6.742, -1.583, 6.424], [-2.269, 1.576, 6.424], [-2.269, -1.583, 6.424], [-5.797, -3.162, 7.242], [-1.324, -0.002, 7.242], [-5.797, -0.002, 7.242], [-3.548, -4.739, 7.863], [-3.548, 1.579, 7.863], [-3.548, -1.58, 7.863], [-4.473, -3.16, 8.658], [-4.473, 3.159, 8.658], [-4.473, -0.0, 8.658], [-5.329, -1.58, 9.526], [-5.329, -4.739, 9.526], [-5.329, 1.58, 9.526], [-7.602, -3.157, 10.097], [-3.134, -0.001, 10.101], [-3.131, -3.16, 10.094], [-6.689, -1.57, 10.927], [-2.222, 1.582, 10.933], [-2.224, -1.586, 10.938], [-5.751, -3.146, 11.698], [-1.276, -0.005, 11.662], [-5.742, -0.008, 11.689], [-3.53, -4.733, 12.413], [-3.484, 1.576, 12.458], [-3.487, -1.598, 12.465], [-4.458, -3.191, 13.236], [0.014, 0.001, 13.214], [-4.405, -0.015, 13.266], [-5.56, -1.5, 14.034], [-5.574, -4.736, 13.815], [-5.487, 1.563, 13.813], [-7.176, -0.748, 15.346], [-5.544, 1.312, 15.748], [-8.37, -3.01, 15.627], [-9.178, 0.756, 15.653], [-7.79, 2.936, 15.589], [-10.674, -1.41, 15.678], [-8.796, -1.097, 17.53], [-7.359, 1.023, 17.573], [-5.84, 3.116, 17.603], [-6.577, -2.687, 17.56], [-5.131, -0.567, 17.554], [-3.603, 1.53, 17.581], [-6.962, -0.84, 19.519], [-5.471, 1.266, 19.519], [-8.454, -2.946, 19.519], [-9.199, 0.74, 19.519], [-7.708, 2.846, 19.519], [-10.69, -1.366, 19.519], [-8.826, -1.103, 21.436], [-7.335, 1.003, 21.436], [-5.844, 3.109, 21.436], [-6.59, -2.683, 21.436], [-5.098, -0.577, 21.436], [-3.608, 1.53, 21.436]]}, "structure_relaxed_by_DFT": {"cell_angstrom": [[-4.473, 3.159, 0.0], [-4.473, -6.318, 0.0], [0.0, 0.0, 26.936]], "elements": ["O", "O", "O", "Ir", "Ir", "Ir", "O", "O", "O", "O", "O", "O", "Ir", "Ir", "Ir", "O", "O", "O", "O", "O", "O", "Ir", "Ir", "Ir", "O", "O", "O", "O", "O", "O", "Ir", "Ir", "Ir", "O", "O", "O", "Ir", "Ir", "Ir", "Ir", "Ir", "Ir", "Ir", "Ir", "Ir", "Ir", "Ir", "Ir", "Ir", "Ir", "Ir", "Ir", "Ir", "Ir", "Ir", "Ir", "Ir", "Ir", "Ir", "Ir"], "positions_angstrom": [[-7.423, -3.162, 5.5], [-2.95, -0.003, 5.5], [-2.95, -3.162, 5.5], [-6.742, -1.583, 6.424], [-2.269, 1.576, 6.424], [-2.269, -1.583, 6.424], [-5.797, -3.162, 7.242], [-1.324, -0.002, 7.242], [-5.797, -0.002, 7.242], [-3.548, -4.739, 7.863], [-3.548, 1.579, 7.863], [-3.548, -1.58, 7.863], [-4.473, -3.16, 8.658], [-4.473, 3.159, 8.658], [-4.473, -0.0, 8.658], [-5.329, -1.58, 9.526], [-5.329, -4.739, 9.526], [-5.329, 1.58, 9.526], [-7.596, -3.15, 10.098], [-3.126, -0.001, 10.1], [-3.122, -3.153, 10.101], [-6.682, -1.562, 10.917], [-2.226, 1.58, 10.924], [-2.221, -1.577, 10.936], [-5.741, -3.15, 11.654], [-1.275, 0.003, 11.651], [-5.74, 0.001, 11.691], [-3.479, -4.714, 12.403], [-3.462, 1.588, 12.433], [-3.479, -1.571, 12.439], [-4.462, -3.173, 13.136], [0.051, 0.014, 13.157], [-4.39, 0.005, 13.245], [-5.484, -1.535, 14.018], [-5.55, -4.735, 13.731], [-5.509, 1.598, 13.742], [-6.915, -0.845, 15.544], [-5.392, 1.274, 15.66], [-8.273, -3.014, 15.606], [-8.976, 0.689, 15.589], [-7.634, 2.874, 15.612], [-10.57, -1.419, 15.619], [-8.701, -1.132, 17.498], [-7.219, 0.976, 17.515], [-5.725, 3.086, 17.546], [-6.469, -2.716, 17.512], [-4.997, -0.598, 17.52], [-3.486, 1.504, 17.513], [-6.843, -0.866, 19.48], [-5.352, 1.24, 19.48], [-8.334, -2.972, 19.48], [-9.079, 0.714, 19.48], [-7.588, 2.82, 19.48], [-10.57, -1.392, 19.48], [-8.706, -1.129, 21.398], [-7.215, 0.977, 21.398], [-5.724, 3.083, 21.398], [-6.47, -2.709, 21.398], [-4.979, -0.603, 21.398], [-3.488, 1.503, 21.398]]}, "run_times": ["search of a film's placings with PET-MAD (60 atoms): 51 s on 16 vCPUs (Intel Xeon).", "r²SCAN+rVV10 relaxation of a slab, 5 runs (24 to 60 atoms): 59 to 266 s each on 16 vCPUs (AMD EPYC, Intel Xeon)."]}